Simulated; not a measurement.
{"formula": "C18H16O2", "space_group": "P2_1/c", "property": "effective masses", "method": {"name": "r²SCAN+rVV10 without spin–orbit coupling or phonons, as the bare bands' conductivity masses, averaged over each edge's carriers at 300 K", "program": "The DFT code and BoltzTraP2 26.3.1"}, "notes": ["A carrier's mass is the harmonic mean over directions.", "The distance to the next band is the least at one k-point, among the states within 0.1 eV of the edge.", "Coordinates of k are in the reciprocal axes of the conventional cell.", "The remaining notes are on the crystal's structure and ground state.", "In a crystal of molecules, the gap in r²SCAN+rVV10 was typically 35 to 45% narrower than by G₀W₀ in our tests."], "caution": "Some of these results are doubtful; see the notes after them.", "values": {"electron_mass_mₑ": 2.1, "electron_masses_by_direction_mₑ": {"along b": 1.1, "at 7° from c": 2.4, "at 7° from the normal to the bc plane": 9.0}, "electron_density_of_states_mass_mₑ": 3.7, "effective_density_of_conduction_states_at_300_K_per_cm3": 1.8e+20, "conduction_bottom_at": "near k = (0.32, 0, −0.11)", "distance_to_the_next_conduction_band_eV": 0.16, "hole_mass_mₑ": 4.0, "hole_masses_by_direction_mₑ": {"at 5° from c": 1.6, "along b": 13, "at 5° from the normal to the bc plane": 31}, "hole_density_of_states_mass_mₑ": 5.5, "effective_density_of_valence_states_at_300_K_per_cm3": 3.3e+20, "valence_top_at": "zone-boundary point k = (0.5, 0, 0)", "distance_to_the_next_valence_band_eV": 0.0}, "structure": {"cell": {"a": 6.023, "b": 12.646, "c": 8.518, "beta": 105.67}, "sites": [["C", "4e", 0.0551, 0.0201, 0.2588], ["C", "4e", 0.112, 0.6563, 0.5071], ["C", "4e", 0.1202, 0.1582, 0.0799], ["C", "4e", 0.15, 0.5685, 0.8769], ["C", "4e", 0.1803, 0.5264, 0.3175], ["C", "4e", 0.1973, 0.7148, 0.6667], ["C", "4e", 0.2026, 0.0914, 0.2125], ["C", "4e", 0.2632, 0.5943, 0.448], ["C", "4e", 0.3044, 0.6399, 0.8074], ["H", "4e", 0.0073, 0.6144, 0.8988], ["H", "4e", 0.054, 0.7575, 0.6931], ["H", "4e", 0.2388, 0.21, 0.0409], ["H", "4e", 0.257, 0.5373, 0.9922], ["H", "4e", 0.2969, 0.0263, 0.7782], ["H", "4e", 0.3323, 0.7287, 0.1613], ["H", "4e", 0.3854, 0.0905, 0.2752], ["H", "4e", 0.4461, 0.5954, 0.5098], ["O", "4e", 0.487, 0.1351, 0.6383]], "relaxed_in": "r²SCAN+rVV10", "starting_structure": "a measured one from the Crystallography Open Database"}, "ground_state": {"method": "r²SCAN+rVV10", "program": "dft", "energy_above_hull_meV_per_atom": 176, "magnetic_order": "none"}, "notes_on_the_results": {"on_the_method": {"known_error": "We have no test on crystals of molecules or on bands as narrow as its holes', whose masses depend strongly on the functional, and whose real carriers often hop as small polarons."}}, "run_times": {"this_property": ["r²SCAN+rVV10 single point with band energies, 7 runs (72 atoms, 20 k-points): from 5 s (bands at 1 k-point) to 71 s (bands at 320 k-points) on 16 vCPUs, summing to 4.8 min.", "BoltzTraP2, band interpolation and Boltzmann transport (72 atoms, 4 bands, 757 irreducible k-points): 15 s on 4 vCPUs (Intel Xeon).", "Together these used 78 vCPU-minutes."]}}